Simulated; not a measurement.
{"formula": "LaYbO3", "space_group": "Pnma", "property": "lattice thermal conductivity", "of": {"temperature_K": 600}, "method": {"name": "the phonons' Boltzmann equation with three-phonon, four-phonon and isotope scattering but none by spins, and wave-like tunnelling between branches, on forces from r²SCAN", "program": "The DFT code, phono3py 4.13 and FourPhonon 1.3, with our own scripts for the force constants", "known_error": "In our tests near 300 K, some in PBEsol, crystals that were too anharmonic for this method or had imaginary modes came out at 0.3 to 4 times the measured value."}, "notes": ["The crystal is taken as perfectly ordered, and any mixing of its elements on one kind of site, as in a solid solution, would usually lower the conductivity, and greatly if their masses differ widely.", "The forces are those of the ferromagnetic state that was calculated, at 0 K. Heat that the spins carry is left out, and so is their scattering of phonons. That scattering would lower the lattice's part, above all where the spins are disordered. In our test at 300 K, MnF₂, MnO and MnTe, and NiO and Fe₂O₃ with a U, came out at 0.7 to 1.4 times their measured conductivities, but Cr₂O₃ at 3.4 times.", "An element's sites are numbered in the order in which the structure lists them.", "Wavevectors q are in the reciprocal axes of the conventional cell.", "The values leave out spin–orbit coupling.", "The remaining notes are on the crystal's structure and ground state.", "r²SCAN binds trivalent Yb too weakly, by about 0.6 eV for each Yb atom beyond its usual error, and divalent YbCl₂ by 0.4, in our tests against measurement. It also puts Yb's filled 4f levels too high, which narrows the gap of a compound of divalent Yb or closes it.", "Beside the open 4f shell of trivalent Ce, Eu or Yb, the gap in r²SCAN usually opens at the 4f levels, and was 4 to 8 times too narrow in our tests on five oxides.", "With spin–orbit coupling a gap in r²SCAN is usually too narrow, so it needn't be nearer the real one than the gap without.", "r²SCAN can choose the wrong magnetic order, or give one to a crystal that really has none."], "caution": "Some of these results are doubtful; see the notes after them.", "structure": {"cell": {"a": 6.016, "b": 8.407, "c": 5.834}, "sites": [["La", "4c", 0.0491, 0.25, 0.4845], ["Yb", "4a", 0, 0, 0], ["O", "4c", 0.4452, 0.25, 0.6224], ["O", "8d", 0.1975, 0.5658, 0.6967]], "relaxed_in": "r²SCAN", "starting_structure": "a calculated one from the Materials Project"}, "values": {"conductivity_W_per_m_K": null}, "ground_state": {"method": "r²SCAN", "program": "dft", "energy_above_hull_meV_per_atom": 0, "magnetic_order": "ferromagnetic", "kind_of_order_is_decided_in_this_method": false}, "notes_on_the_results": {"notes": ["The conductivity isn't settled, since at 600 K the calculated widths of its phonons are on average 9.9% of their frequencies, and we trust this perturbation theory only up to 8%. The fitted force constants give no imaginary phonon.", "The solution itself came to 1.63 W/(m K), as a mean over directions. That and the figures below may be far off, and count as no values. In our tests, crystals that were too anharmonic mostly came out at 0.4 to 0.9 times their measured conductivities, but CuI at 4 times. The force constants were fitted to the forces in 70 randomly displaced supercells, with Born charges found by perturbation theory with PBEsol+U, on the crystal as relaxed in that, with a U of 5.4 eV on Yb.", "By direction, the solution came to 1.64 W/(m K) along a, 1.65 along b and 1.61 along c.", "The heat capacity is 2.69 MJ/(m³ K). In displacements as large as classical thermal motion's, the cubic forces are 22% of the harmonic ones. The strongest bonds set that figure, which says little of a loosely held atom. Over all the modes, most of which carry little heat, the phonons' widths are on average 9.9% of their frequencies. Four-phonon collisions make 24% of the scattering of those that carry the heat.", "Half of the heat is carried by phonons below 44 cm⁻¹, and nine tenths below 191, in a spectrum that reaches 601. Half is carried by free paths of over 21 nm, in modes that hold 0.30% of the heat capacity. Half is carried by phonons that are faster than 2.7 km/s, and half by those that live longer than 6.7 ps. These medians follow whichever modes still carry the heat, so more scattering can raise them.", "By frequency, in steps of 50 cm⁻¹ from zero, the shares of the heat are 55, 24, 8, 3, 2, 2 and 2%, with 3% above 350. By branch, counted from the lowest at each wavevector, the first 6 carry 23, 24, 27, 1, 1 and 1%, and the other 54 together 23%.", "These are the 8 modes with the largest shares of the heat on this mesh of 315 wavevectors, each with its number of equivalent wavevectors, its frequency, speed and lifetime, and their joint share: branch 3 at q = (1/7, 0, 0), ×2, 44 cm⁻¹, 5.3 km/s, 13 ps, 6.5%; branch 3 at q = (1/7, 1/5, 0), ×4, 60 cm⁻¹, 5.0 km/s, 7.2 ps, 5.1%; branch 1 at q = (0, 0, 1/9), ×2, 18 cm⁻¹, 2.8 km/s, 50 ps, 4.9%; branch 1 at q = (0, 1/5, 0), ×2, 22 cm⁻¹, 2.8 km/s, 33 ps, 4.3%; branch 3 at q = (0, 1/5, 0), ×2, 38 cm⁻¹, 4.6 km/s, 11 ps, 4.1%; branch 3 at q = (0, 1/5, 1/9), ×4, 53 cm⁻¹, 4.9 km/s, 5.1 ps, 3.4%; branch 2 at q = (1/7, 1/5, 1/9), ×8, 37 cm⁻¹, 2.7 km/s, 9.4 ps, 3.2%; branch 2 at q = (0, 1/5, 0), ×2, 24 cm⁻¹, 3.0 km/s, 21 ps, 3.2%. The modes nearest Γ also stand for the longer waves that the mesh misses, so their shares, and those of the lowest frequencies, depend on the mesh. The four-phonon rates are sampled at random, so the lifetime and share of a mode that is scattered mostly that way can be far off.", "It would be 24% higher without four-phonon scattering, the same with one isotope of each element, and the same by relaxation times, which treat every collision as resisting the flow. Tunnelling between modes gives 35% of it, or 0.57 W/(m K), which is left out of the shares of the heat above. Our own correction for the longest sound waves, which phono3py's mesh samples poorly, gives 13% of the conductivity. In grains of 100 nm, whose walls scatter every phonon, it is 1.39 W/(m K), or 85% as much. That includes 0.57 W/(m K) of tunnelling, which was calculated again with the walls' scattering added to the modes' widths. Of the heat in those grains, tunnelling aside, half is carried below 53 cm⁻¹ and nine tenths below 249, and the lowest three branches carry 67%. Tunnelling isn't calculated again for the mean values without four-phonon scattering and with one isotope of each element, but is held at 0.57 W/(m K).", "By the fitted force constants, the lowest optical mode at Γ is 75 cm⁻¹, with 44% of its kinetic energy on Yb, 33% on La and 22% on O (22% on O2); and the lowest mode of the waves that double the cell, at q = (1/2, 0, 1/2), is 42 cm⁻¹, moving the atoms mostly along b, with 56% of its kinetic energy on La, 25% on Yb and 20% on O (19% on O2). A mode can be low because its atoms are heavy, so these shares needn't show which atom is held most loosely.", "At 600 K its phonons are strongly damped. Heat then also shifts their frequencies, which is left out, and can change the value by a third or more.", "Its harmonic spectrum, by frozen waves, isn't settled, since shifts of the atoms by about 0.003 Å changed the energy or the moments by more than harmonic forces allow. So its stability isn't known, and the same may have spoilt the numbers here.", "The remaining notes are on the crystal's structure and ground state.", "The magnetic order is undecided, since the lowest states are too close to rank with confidence.", "The gap depends on the order: in r²SCAN and on the same k-points, another state, with opposed spins and no net moment, has a gap that is 0.10 eV wider."]}, "run_times": {"this_property": ["Drawing of randomly displaced supercells: 2 s on 4 vCPUs (AMD EPYC).", "r²SCAN single point, 74 runs (spin-polarised): from 29 s (60 atoms, 6 k-points) to 4.3 min (100 atoms, 4 k-points) on 16 vCPUs, summing to 2.0 h.", "PBEsol+U single point, 4 runs (20 atoms, spin-polarised): from 18 s (24 k-points, light settings) to 1.7 min (36 k-points) on 4 vCPUs (AMD EPYC), summing to 3.4 min.", "PBEsol+U single point (20 atoms, 150 k-points, spin-polarised): 41 s on 16 vCPUs (AMD EPYC).", "PBEsol+U search for the lowest filling of the orbitals, 2 runs (20 atoms, 8 k-points, spin-polarised, light settings): 20 s to 3.5 min each on 4 vCPUs (AMD EPYC).", "PBEsol+U relaxation (20 atoms, 36 k-points, spin-polarised, 7 steps): 97 s on 16 vCPUs (AMD EPYC).", "PBEsol+U single point with band energies, 2 runs (20 atoms, 150 k-points, spin-polarised): 57 s (bands at 11 k-points) and 67 s (bands at 72 k-points) on 16 vCPUs (AMD EPYC).", "PBEsol+U DFPT permittivity and Born charges with their ground state (20 atoms, 72 k-points, spin-polarised): 5.8 min on 16 vCPUs (AMD EPYC).", "phono3py and FourPhonon, phonon Boltzmann transport with three-phonon scattering and randomly sampled four-phonon processes, after a fit of force constants to given forces (20 atoms, 315 three-phonon q-points): 4.0 min on 16 vCPUs (AMD EPYC).", "Together these used 36 vCPU-hours."]}}